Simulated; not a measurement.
{"formula": "PdPtTeO6", "space_group": "P-31c", "property": "electric field gradients and quadrupole couplings", "method": {"name": "r²SCAN", "program": "dft", "known_error": "In our tests on 74 crystals, none a known magnet or with a U, 83 quadrupole couplings lay typically 10% from the measured ones, but small ones can be far off, and in four salts with nearly degenerate d orbitals Fe's Mössbauer splittings were mostly 1.6 to 3 times too large."}, "notes": ["The gradients are for atoms at rest. Vzz is the tensor's principal value of largest size. A coupling is the size of eQVzz/h, for the isotope's tabulated quadrupole moment Q (Stone, IAEA, INDC(NDS)-0833, 2021).", "Spin–orbit coupling is left out, which can move the gradients at and beside Pt and Te. In our tests it moved some heavy elements' by next to nothing, and Bi's in Bi₂Se₃ by over half.", "The gradients are those of the magnetic state, whose order, uneven filling of the orbitals or slight distortion can give a site a gradient or an asymmetry that the structure's symmetry forbids. Where it makes a site's atoms differ, the largest is given. An NQR line leaves out the hyperfine field of that order, which would split it.", "The remaining notes are on the crystal's structure and ground state.", "r²SCAN can choose the wrong magnetic order, or give one to a crystal that really has none."], "caution": "Some of these results are doubtful; see the notes after them.", "values": {"sites": {"Pd": {"Vzz_1e21_V_per_m2": null}, "Pt": {"Vzz_1e21_V_per_m2": null}, "Te": {"Vzz_1e21_V_per_m2": 8.23, "asymmetry": 0.0}, "O": {"Vzz_1e21_V_per_m2": -15.4, "asymmetry": 0.23, "Vzz_axis": "at 83° to its shortest bond (to Te)", "isotope": "17O", "quadrupole_coupling_size_MHz": 9.54, "highest_NQR_line_MHz": 2.83}}}, "structure": {"cell": {"a": 5.194, "c": 9.192}, "sites": [["Pd", "2b", 0, 0, 0], ["Pt", "2c", "1/3", "2/3", 0.25], ["Te", "2d", "2/3", "1/3", 0.25], ["O", "12i", 0.008, 0.3622, 0.6345]], "relaxed_in": "r²SCAN", "starting_structure": "a calculated one from the Alexandria database"}, "ground_state": {"method": "r²SCAN", "program": "dft", "energy_above_hull_meV_per_atom": 16, "magnetic_order": "antiferromagnetic"}, "notes_on_the_results": {"notes": ["In 10²¹ V/m², Vzz comes out as −1.21 (asymmetry 0.00) at Pd and −3.71 (asymmetry 0.00) at Pt. That isn't given as a value, since it's what is left of large parts that cancel, on which our codes have disagreed.", "By Löwdin's projections, O's p orbital along the axis of Vzz holds 1.89 electrons, and the two across it 1.54 each on average. These counts move charge from anions to cations, so they compare only between sites with like neighbours, and to about 0.03 electron. In our tests such counts followed large changes of a gradient, but not always those of about 10%.", "The remaining notes are on the crystal's structure and ground state.", "Without a U, the gap in r²SCAN of a compound with moments on an open d shell can be several times too narrow."]}, "run_times": {"this_property": ["r²SCAN single point with electric field gradients (18 atoms, 196 k-points, spin-polarised): 14 s on 16 vCPUs (AMD EPYC).", "r²SCAN single point (18 atoms, 196 k-points, spin-polarised): 20 s on 16 vCPUs (AMD EPYC).", "Together these used 9.1 vCPU-minutes."]}}